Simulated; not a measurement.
{"formula": "Zn2TeSe", "space_group": "P3m1", "property": "point defect", "of": {"defect": "interstitial H"}, "method": {"name": "r²SCAN+rVV10 supercell at one k-point, searched from several starting structures in PBEsol, corrected for its size, and set against HSE06's band edges", "program": "VASP 6.6.1, with our DFT code for the band edges and the permittivity, and pydefect 0.10.1 for the correction", "known_error": "Hydrogen's levels were 0.07 eV from measured ones on average in eight semiconductors; formation energies were 0.5 eV off for Schottky and Frenkel pairs, nearly all in halides, and a like calculation of neutral oxygen vacancies was 0.8 eV off."}, "notes": ["Charges from +1 to −1 were calculated, in a supercell of 48 atoms whose images lie 10.7 Å apart. There, at one mean-value k-point, away from Γ, VASP relaxed eleven defect structures with PBEsol, and then, with r²SCAN+rVV10, the best at each charge that the defect held. A relaxation stops, often at its first step in the second functional, once it is predicted to gain under 4 meV more in the first or 8 meV in the second, and that gain is counted. One that runs out of steps may have up to 50 meV left. The size correction (after Kumagai and Oba) uses a static permittivity of 9.7 to 10.1 by axis.", "H₂ is taken as no richer than at 1000 K and 1 bar, and all else is at 0 K.", "Only its likeliest places were calculated, so a lower one may have been missed. Only the nearest neighbours are listed, so longer bonds may be left out.", "The remaining notes are on the crystal's structure and ground state.", "Without spin–orbit coupling, a narrow gap in r²SCAN+rVV10 of a compound of Sb, Te, Hg or Tl can be too wide as well as too narrow.", "With spin–orbit coupling a gap in r²SCAN+rVV10 is usually too narrow, so it needn't be nearer the real one than the gap without."], "caution": "The crystal's structure or ground state is in some doubt; see the notes after the results.", "values": {"host_band_gap_eV": 1.5, "stable_charges": [1, -1], "transition_levels": [{"charges": "+1/-1", "above_valence_band_eV": 0.74, "below_conduction_band_eV": 0.76}], "formation_energy_with_fermi_level_at_valence_band_top_eV": {"+1": 1.46, "-1": 2.94}, "formation_energy_with_fermi_level_in_mid_gap_eV": 2.19, "growth_for_these_energies": {"favours_the_defect": "most", "chemical_potentials_from_elements_at_0_K_eV": {"H": -0.71}, "in_equilibrium_with": ["H₂ gas at 1000 K and 1 bar"]}}, "structure": {"cell": {"a": 4.139, "c": 6.809}, "sites": [["Zn", "1a", 0, 0, 0], ["Zn", "1b", "1/3", "2/3", 0.4679], ["Te", "1a", 0, 0, 0.613], ["Se", "1b", "1/3", "2/3", 0.1092]], "relaxed_in": "r²SCAN+rVV10", "starting_structure": "a calculated one from the Alexandria database"}, "ground_state": {"method": "r²SCAN+rVV10", "program": "our DFT code", "energy_above_hull_meV_per_atom": 36, "magnetic_order": "none"}, "notes_on_the_results": {"notes": ["Aligned by the mean electrostatic potential, HSE06's valence-band top lies 0.26 eV below r²SCAN+rVV10's, and its conduction-band bottom 0.26 eV above r²SCAN+rVV10's, whose gap is 0.99 eV with the supercell's settings. These values leave out spin–orbit coupling, which narrows the ground state's gap by 0.26 eV. Unless it is said below, a deep level stays put while those edges move, so its depth changes by that edge's shift.", "The level (+1/−1) takes more than one electron at once (negative U), and there the charge 0 lies 0.42 eV higher with its hole self-trapped (and its self-interaction taken out).", "At a charge of +1, it has 1 Se at 1.50 Å, and one Zn atom has moved 0.9 Å away from it. At a charge of −1, it has 2 Zn at 1.68 Å, and 2 Zn atoms have moved 0.8 Å towards it.", "The following capture's numbers are only for information, and aren't settled, since one of its two states is never stable. At a charge of 0 the defect can capture an electron from the conduction-band bottom, which frees 1.18 eV. The atoms then move, by 8.3 amu^½ Å in mass-weighted distance, and give 0.96 eV to phonons, so the emission peaks at 0.22 eV. Of that relaxation, 0.11 eV is the correction for the cell's size, mostly for the ions' polarisation beyond it. The motion and its forces are only those within the cell. By the forces that set off that motion, the phonons' mean energy is 33 meV, and so the Huang–Rhys factor is 29. That makes the band 0.42 eV wide at half its height in the cold, and 0.56 eV at 300 K. The two states' parabolas cross 0.01 eV up, which is the classical barrier to capture without light. Any error in HSE06's gap passes into these energies. This capture is at the level (0/−1), 0.32 eV above the valence-band top and 1.18 eV below the conduction-band bottom. That isn't among the levels above, since the state at a charge of 0 misses being stable by 0.42 eV where it comes nearest. In that state the hole traps itself. 28% of its orbital is on one H, with 16% on one Te, 14% on one Zn and 6% on one Se nearby. The H's 2 bonds to Zn, of 1.68 Å, lengthen by between 0.04 and 1.24 Å. The H moves 0.76 Å relative to those neighbours. Of the atoms that hold it, one H and one Te close from 3.10 to 2.59 Å.", "With the Fermi level at the valence-band top, the formation energy is 2.62 eV at a charge of 0. By these runs that charge is never stable.", "The remaining notes are on the crystal's structure and ground state.", "Another structure of this formula, one from Alexandria in space group I-42d, lies 22 meV per atom below the crystal."]}, "run_times": {"this_property": ["Our DFT code, r²SCAN single point, 2 runs (4 atoms): 5 s (144 k-points) and 7 s (450 k-points) on 4 vCPUs (AMD EPYC).", "Our DFT code, r²SCAN single point with band energies, 2 runs (4 atoms, 144 k-points): 5 s (bands at 4 k-points) and 9 s (bands at 82 k-points) on 4 vCPUs (AMD EPYC).", "Our DFT code, HSE06 single point (4 atoms, 196 k-points): 19 s on 16 vCPUs (AMD EPYC).", "Our DFT code, r²SCAN single point with band energies (4 atoms, 240 k-points, bands at 4 k-points): 5 s on 4 vCPUs (AMD EPYC).", "Our DFT code, r²SCAN DFPT Γ-point phonons, permittivity and Born charges with their ground state (4 atoms, 288 k-points, 972-point k-mesh for the density and further k-points of its own for the field's response): 25 s on 16 vCPUs (AMD EPYC).", "pydefect, finite-size charge corrections, 14 runs: 2 to 3 s each on 4 vCPUs (AMD EPYC), summing to 29 s.", "Its runs, timed or not, include those on the perfect crystal, and any on an element, but not those behind its hull of competing phases."]}}